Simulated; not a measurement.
{"formula": "AuGe2Se2", "space_group": "C2/m", "property": "plasma frequency and Fermi velocity", "method": {"name": "r²SCAN+rVV10", "program": "The DFT code and BoltzTraP2 26.3.1", "known_error": "In our tests on 28 metals, its plasma frequencies missed the measured ones by 13% in the median and were mostly too high, most of all in the magnets Fe and FeSn, at 1.7 and 2.6 times the measured."}, "notes": ["BoltzTraP2 interpolated the bands from 749 irreducible k-points. The sums over the Fermi surface are at 300 K, without spin–orbit coupling. The plasma frequency is Drude's, unscreened. All electrons are taken to have one mean free path λ, which isn't calculated. Correlations that make electrons heavier are left out."], "values": {"plasma_frequency_eV": 2.24, "rms_fermi_velocity_1e5_m_per_s": 4.41, "resistivity_times_mean_free_path_1e-16_ohm_m2": 49.5, "lowest_plasma_frequency_eV": 1.1, "highest_plasma_frequency_eV": 3.02, "resistivity_times_mean_free_path_along_best_axis_1e-16_ohm_m2": 31.1, "resistivity_times_mean_free_path_along_worst_axis_1e-16_ohm_m2": 143}, "structure": {"cell": {"a": 21.291, "b": 3.58, "c": 6.125, "beta": 102.22}, "sites": [["Au", "4i", 0.2292, 0, 0.3091], ["Ge", "4i", 0.1236, 0, 0.4272], ["Ge", "4i", 0.3097, 0, 0.0489], ["Se", "4i", 0.108, 0, 0.8153], ["Se", "4i", 0.4467, 0, 0.7243]], "relaxed_in": "r²SCAN+rVV10", "starting_structure": "a calculated one from the Alexandria database"}, "ground_state": {"method": "r²SCAN+rVV10", "program": "dft", "energy_above_hull_meV_per_atom": 65, "magnetic_order": "none"}, "notes_on_the_results": {"notes": ["The plasma frequency is 3.02 eV along b, 2.19 at 5° from c and 1.10 at 5° from the normal to the bc plane, with a root mean square of 2.24. On their own k-mesh, these sums have 0.23 states per eV and atom at the Fermi level.", "The resistivity times λ is 31.1 × 10⁻¹⁶ Ω m² along b, 46.5 at 5° from c and 143 at 5° from the normal to the bc plane, with a harmonic mean of 49.5."]}, "run_times": {"this_property": ["r²SCAN+rVV10 single point with band energies, 5 runs (10 atoms, 225 k-points): from 14 s (bands at 112 k-points) to 25 s (bands at 749 k-points) on 16 vCPUs (AMD EPYC), summing to 1.8 min.", "BoltzTraP2, band interpolation and Boltzmann transport, 3 runs (10 atoms, 3 bands): from 3 s (112 irreducible k-points) to 4 s (749 irreducible k-points) on 4 vCPUs (AMD EPYC), summing to 10 s.", "Together these used 30 vCPU-minutes."]}}